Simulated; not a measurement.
{"formula": "Sc6Co5Ru", "space_group": "Immm", "property": "magnetic moments under pressure", "method": {"name": "r²SCAN, from cells of slightly less and more volume with the shape and atoms relaxed, at 0 K", "program": "dft", "known_error": "In our tests of r²SCAN on three strongly magnetic metals, the net moment's fall with pressure was within 12% of the measured one in two of them, but three times too small in YFe₂, and in 29 crystals whose d ln m/d ln V was 1 or more, another meta-GGA found no magnetic order in half, and typically differed by a factor of two in the rest."}, "notes": ["The remaining notes are on the crystal's structure and ground state.", "r²SCAN puts the magnetic metals Cr, Fe and Co too low in energy beside many of their compounds, so one that has been made can seem unstable, most of all where that element is among its competing phases.", "r²SCAN can give a metal moments that are too large, or that the real one lacks, and can choose the wrong order."], "caution": "The crystal's structure or ground state is in some doubt; see the notes after the results.", "values": {"log_moment_slope_with_log_volume": 2.16, "hydrostatic_bulk_modulus_GPa": 104}, "structure": {"cell": {"a": 4.441, "b": 6.33, "c": 13.337}, "sites": [["Sc", "4g", 0, 0.2496, 0], ["Sc", "8l", 0, 0.25, 0.3333], ["Co", "2b", 0, 0.5, 0.5], ["Co", "4i", 0, 0, 0.167], ["Co", "4j", 0.5, 0, 0.3328], ["Ru", "2c", 0.5, 0.5, 0]], "relaxed_in": "r²SCAN", "starting_structure": "a calculated one from the Alexandria database"}, "ground_state": {"method": "r²SCAN", "program": "dft", "energy_above_hull_meV_per_atom": 10, "magnetic_order": "antiferromagnetic"}, "notes_on_the_results": {"notes": ["With 2% less and more volume (steps of 0.02 in ln V), and the shape and atoms relaxed, in the same magnetic order, the pressure changes by +2.18 and −2.00 GPa, which is a bulk modulus of 104 GPa. Each 1% of volume changes a by 0.32%, b by 0.35% and c by 0.32%.", "The integral of the spin density's size, which is 0.73 μB per atom, changes by −4.42% when squeezed and by +4.22% when stretched, so d ln m/d ln V is 2.16.", "The remaining notes are on the crystal's structure and ground state.", "In its magnetic order, a distortion strains the crystal by up to 1.2% and shifts atoms by up to 0.02 Å, which is averaged out in the structure that is given."]}, "run_times": {"this_property": ["r²SCAN relaxation in a fixed cell, 7 runs (24 atoms, 240 k-points, spin-polarised): from 2.0 min (2 steps) to 5.4 min (3 steps) on 16 vCPUs (Intel Xeon), summing to 23 min."]}}